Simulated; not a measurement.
{"formula": "BaCaRh2In4", "space_group": "Amm2", "property": "electric field gradients and quadrupole couplings", "method": {"name": "r²SCAN", "program": "dft", "known_error": "In our tests on 74 crystals, 83 quadrupole couplings of various elements lay typically 10% from the measured ones, and within 25% four times in five, though small ones can be far off."}, "notes": ["The gradients are for atoms at rest. Vzz is the tensor's principal value of largest size. A coupling is the size of eQVzz/h, for the isotope's tabulated quadrupole moment Q (Stone, IAEA, INDC(NDS)-0833, 2021). A site's number counts its element's sites in the structure's order.", "Spin–orbit coupling is left out, which can move the gradients at and beside In. In our tests it moved some heavy elements' by next to nothing, and Bi's in Bi₂Se₃ by over half."], "caution": "Some of these results are doubtful; see the notes after them.", "values": {"sites": {"Ba": {"Vzz_1e21_V_per_m2": 3.74, "asymmetry": 0.17, "isotope": "137Ba", "quadrupole_coupling_size_MHz": 21.3, "highest_NQR_line_MHz": 10.7}, "Ca": {"Vzz_1e21_V_per_m2": -3.18, "asymmetry": 0.75, "isotope": "43Ca", "quadrupole_coupling_size_MHz": 3.14, "highest_NQR_line_MHz": 0.632}, "Rh1": {"Vzz_1e21_V_per_m2": 8.91, "asymmetry": 0.24}, "Rh2": {"Vzz_1e21_V_per_m2": 5.14, "asymmetry": 0.49}, "In1": {"Vzz_1e21_V_per_m2": 8.15, "asymmetry": 0.73, "Vzz_axis": "at 73° to its shortest bond (to Rh)", "isotope": "115In", "quadrupole_coupling_size_MHz": 152, "highest_NQR_line_MHz": 24.2}, "In2": {"Vzz_1e21_V_per_m2": 9.45, "asymmetry": 0.35, "Vzz_axis": "along c", "isotope": "115In", "quadrupole_coupling_size_MHz": 176, "highest_NQR_line_MHz": 29.1}}}, "structure": {"cell": {"a": 8.072, "b": 4.415, "c": 10.806}, "sites": [["Ba", "2a", 0, 0, 0], ["Ca", "2b", 0.5, 0, 0.1141], ["Rh", "2a", 0, 0, 0.2709], ["Rh", "2b", 0.5, 0, 0.8406], ["In", "4c", 0.2052, 0, 0.7135], ["In", "4c", 0.3104, 0, 0.3992]], "relaxed_in": "r²SCAN", "starting_structure": "a calculated one from the Open Quantum Materials Database"}, "ground_state": {"method": "r²SCAN", "program": "dft", "energy_above_hull_meV_per_atom": 26, "magnetic_order": "none"}, "notes_on_the_results": {"notes": ["By Löwdin's projections, In1's p orbital along the axis of Vzz holds 0.67 electrons, and the two across it 0.70 each on average; In2's p orbital along the axis of Vzz holds 0.70 electrons, and the two across it 0.71 each on average. These counts move charge from anions to cations, so they compare only between sites with like neighbours, and to about 0.03 electron. In our tests an imbalance of under 0.2 electron followed the gradient poorly.", "At Ba, Ca, Rh1 and Rh2, a coarser mesh of k-points may change the gradient by up to a quarter, or by 0.04 × 10²¹ V/m² where it is small."]}, "run_times": {"this_property": ["r²SCAN single point with electric field gradients, 2 runs (8 atoms): 18 s (1,024 k-points) and 37 s (2,000 k-points) on 16 vCPUs (AMD EPYC).", "r²SCAN single point (8 atoms, 480 k-points): 41 s on 4 vCPUs (AMD EPYC).", "Together these used 17 vCPU-minutes."]}}